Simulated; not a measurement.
{"formula": "Ba2CrMoO6", "space_group": "I4/mmm", "property": "lattice thermal conductivity", "of": {"temperature_K": 600}, "method": {"name": "the phonons' Boltzmann equation with three-phonon, four-phonon and isotope scattering but none by spins, and wave-like tunnelling between branches, on forces from r²SCAN+U", "program": "The DFT code, phono3py 4.13 and FourPhonon 1.3, with our own scripts for the force constants", "known_error": "Our test against measurement left out runs that failed such a check."}, "notes": ["Cr and Mo are ordered here on sites with like surroundings, over which a real sample may mix them at random. The conductivity is the ordered model's. Scattering by disorder is left out, so the disordered alloy's may be several times lower, above all where it mixes unlike masses.", "The forces are those of the antiferromagnetic state that was calculated, at 0 K. Heat that the spins carry is left out, and so is their scattering of phonons. That scattering would lower the lattice's part, above all where the spins are disordered. In our test at 300 K, MnF₂, MnO and MnTe, and NiO and Fe₂O₃ with a U, came out at 0.7 to 1.4 times their measured conductivities, but Cr₂O₃ at 3.4 times.", "Wavevectors q are in the reciprocal axes of the conventional cell.", "The remaining notes are on the crystal's structure and ground state.", "The gap in r²SCAN+U may be too narrow, but a U on Mo or W can also open a gap in a crystal that is really a metal.", "r²SCAN+U can choose the wrong magnetic order, or give one to a crystal that really has none."], "caution": "Some of these results are doubtful; see the notes after them.", "values": {"conductivity_W_per_m_K": null}, "structure": {"cell": {"a": 5.722, "c": 7.873}, "sites": [["Ba", "4d", 0, 0.5, 0.25], ["Cr", "2a", 0, 0, 0], ["Mo", "2b", 0, 0, 0.5], ["O", "4e", 0, 0, 0.2566], ["O", "8h", 0.2494, 0.2494, 0]], "relaxed_in": "r²SCAN+U (U = 1 eV on Cr and 2.7 eV on Mo)", "starting_structure": "a calculated one from the Materials Project"}, "ground_state": {"method": "r²SCAN+U", "program": "dft", "energy_above_hull_meV_per_atom": 14, "magnetic_order": "antiferromagnetic"}, "notes_on_the_results": {"notes": ["Those differ slightly, which adds to the error of any difference between the runs, and can by itself fail a check.", "The conductivity isn't settled, since the fitted force constants miss the harmonic forces by 7.7%, where the limit is 5%. That is a failure of the fit, which in a magnet or a metal can come of the electrons changing their state as the atoms move.", "The fitted force constants miss the cubic forces by 36.3%, where the limit is 25%. That is a failure of the fit, which in a magnet or a metal can come of the electrons changing their state as the atoms move. The solution itself came to 4.78 W/(m K), as a mean over directions. That and the figures below may be far off, and count as no values. The force constants were fitted to the forces in 44 randomly displaced supercells, with Born charges found by perturbation theory with PBEsol+U, on the crystal as relaxed in that, with a U of 2.8 eV on Cr and 4.38 eV on Mo.", "By direction, the solution came to 4.94 W/(m K) in the plane of a and b, and 4.45 along c.", "The heat capacity is 3.03 MJ/(m³ K). In displacements as large as classical thermal motion's, the cubic forces are 22% of the harmonic ones. The strongest bonds set that figure, which says little of a loosely held atom. Over all the modes, most of which carry little heat, the phonons' widths are on average 3.4% of their frequencies. Four-phonon collisions make 6% of the scattering of those that carry the heat.", "Half of the heat is carried by phonons below 72 cm⁻¹, and nine tenths below 273, in a spectrum that reaches 756. Half is carried by free paths of over 27 nm, in modes that hold 0.67% of the heat capacity. Half is carried by phonons that are faster than 3.2 km/s, and half by those that live longer than 8.0 ps. These medians follow whichever modes still carry the heat, so more scattering can raise them.", "By frequency, in steps of 50 cm⁻¹ from zero, the shares of the heat are 27, 40, 7, 8, 5, 5, 2 and 2%, with 3% above 400. By branch, counted from the lowest at each wavevector, the first 6 carry 18, 25, 28, 1, 1 and 1%, and the other 24 together 25%.", "These are the 8 modes with the largest shares of the heat on this mesh of 810 wavevectors, each with its number of equivalent wavevectors, its frequency, speed and lifetime, and their joint share: branch 3 at q = (1/9, 0, 0), ×4, 43 cm⁻¹, 6.5 km/s, 31 ps, 7.6%; branch 3 at q = (1/9, 0, 1/5), ×8, 70 cm⁻¹, 6.1 km/s, 12 ps, 5.4%; branch 2 at q = (1/9, 0, 0), ×4, 26 cm⁻¹, 3.9 km/s, 47 ps, 4.2%; branch 3 at q = (1/9, 1/9, 1/5), ×8, 81 cm⁻¹, 5.7 km/s, 8.6 ps, 2.9%; branch 3 at q = (1/9, 1/9, 0), ×4, 59 cm⁻¹, 6.0 km/s, 14 ps, 2.6%; branch 2 at q = (1/9, 1/9, 1/5), ×8, 47 cm⁻¹, 3.5 km/s, 19 ps, 2.5%; branch 2 at q = (1/9, 0, 1/5), ×8, 39 cm⁻¹, 3.5 km/s, 16 ps, 2.4%; branch 2 at q = (2/9, 1/9, 1/5), ×16, 61 cm⁻¹, 3.2 km/s, 12 ps, 2.0%. The modes nearest Γ also stand for the longer waves that the mesh misses, so their shares, and those of the lowest frequencies, depend on the mesh.", "It would be 6% higher without four-phonon scattering, the same with one isotope of each element, and the same by relaxation times, which treat every collision as resisting the flow. Tunnelling between modes gives 8% of it, or 0.40 W/(m K), which is left out of the shares of the heat above. Our own correction for the longest sound waves, which phono3py's mesh samples poorly, gives 13% of the conductivity. In grains of 100 nm, whose walls scatter every phonon, it is 3.55 W/(m K), or 74% as much. That includes 0.41 W/(m K) of tunnelling, which was calculated again with the walls' scattering added to the modes' widths. Of the heat in those grains, tunnelling aside, half is carried below 89 cm⁻¹ and nine tenths below 304, and the lowest three branches carry 61%. Tunnelling isn't calculated again for the mean values without four-phonon scattering and with one isotope of each element, but is held at 0.40 W/(m K).", "By the fitted force constants, the lowest optical mode at Γ is 131 cm⁻¹, moving the atoms mostly perpendicular to c, with 100% of its kinetic energy on Ba; and the lowest mode of the waves that double the cell, at q = (1/2, 0, 1/2), is 96 cm⁻¹, moving the atoms mostly perpendicular to c, with 81% of its kinetic energy on Ba and 14% on Mo. A mode can be low because its atoms are heavy, so these shares needn't show which atom is held most loosely.", "A separate calculation of its harmonic spectrum, by frozen waves, found no imaginary mode at its own wavevectors."]}, "run_times": {"this_property": ["Drawing of randomly displaced supercells: 2 s on 4 vCPUs (Intel Xeon).", "r²SCAN+U single point, 19 runs (spin-polarised): from 43 s (60 atoms, 2×2×2 k-mesh) to 3.3 min (100 atoms, 12 k-points) on 16 vCPUs, summing to 31 min.", "r²SCAN+U single point, 4 runs (spin-polarised): from 5 s (80 atoms, 2×2×2 k-mesh) to 7 s (100 atoms, 6 k-points) on one H100 GPU, summing to 25 s.", "r²SCAN+U single point, 24 runs (spin-polarised): from 73 s (60 atoms, 2×2×2 k-mesh) to 32 min (100 atoms, 2×2×2 k-mesh) on 4 vCPUs, summing to 2.2 h.", "r²SCAN+U single point (80 atoms, 6 k-points, spin-polarised): 20 min on 16 vCPUs (Intel Xeon).", "PBEsol+U single point, 5 runs (20 atoms, spin-polarised): from 4 s to 13 s (both of those: 36 k-points, light settings) on 4 vCPUs, summing to 40 s.", "PBEsol+U single point (20 atoms, 256 k-points, spin-polarised): 7 s on 16 vCPUs (AMD EPYC).", "PBEsol+U search for the lowest filling of the orbitals, 2 runs (20 atoms, 18 k-points, spin-polarised, light settings): 7 to 32 s each on 4 vCPUs (Intel Xeon).", "PBEsol+U relaxation (20 atoms, 72 k-points, spin-polarised, 8 steps): 39 s on 4 vCPUs (Intel Xeon Platinum 8259CL).", "PBEsol+U single point with band energies, 2 runs (20 atoms, 150 k-points, spin-polarised): 28 s (bands at 79 k-points) and 35 s (bands at 11 k-points) on 4 vCPUs (Intel Xeon).", "PBEsol+U DFPT permittivity and Born charges with their ground state (20 atoms, 150 k-points, further k-points of its own for the field's response, spin-polarised): 70 s on 16 vCPUs (Intel Xeon).", "phono3py and FourPhonon, phonon Boltzmann transport with three-phonon scattering and randomly sampled four-phonon processes, after a fit of force constants to given forces (10 atoms, 810 three-phonon q-points): 2.2 min on 16 vCPUs (AMD EPYC).", "Together these used 24 vCPU-hours and 25 s of an H100."]}}